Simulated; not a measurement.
{"formula": "Y2AgGe3", "space_group": "Fmmm", "property": "electric field gradients and quadrupole couplings", "method": {"name": "r²SCAN", "program": "dft", "known_error": "In our tests on 74 crystals, 83 quadrupole couplings of various elements lay typically 10% from the measured ones, and within 25% four times in five, though small ones can be far off."}, "notes": ["The gradients are for atoms at rest. Vzz is the tensor's principal value of largest size. A coupling is the size of eQVzz/h, for the isotope's tabulated quadrupole moment Q (Stone, IAEA, INDC(NDS)-0833, 2021). A site's number counts its element's sites in the structure's order."], "caution": "Some of these results are doubtful; see the notes after them.", "structure": {"cell": {"a": 8.109, "b": 8.506, "c": 14.679}, "sites": [["Y", "8f", 0.25, 0.25, 0.25], ["Y", "8g", 0.242, 0, 0], ["Ag", "8i", 0, 0, 0.3338], ["Ge", "8i", 0, 0, 0.1656], ["Ge", "16m", 0, 0.2489, 0.4172]], "relaxed_in": "r²SCAN", "starting_structure": "a guess, made by putting other elements into a known structure and scaling its cell"}, "values": {"sites": {"Y1": {"Vzz_1e21_V_per_m2": 0.99, "asymmetry": 0.44}, "Y2": {"Vzz_1e21_V_per_m2": -1.76, "asymmetry": 0.37}, "Ag": {"Vzz_1e21_V_per_m2": 2.6, "asymmetry": 0.04}, "Ge1": {"Vzz_1e21_V_per_m2": 7.89, "asymmetry": 0.76, "Vzz_axis": "along b", "isotope": "73Ge", "quadrupole_coupling_size_MHz": 37.4, "highest_NQR_line_MHz": 5.93}, "Ge2": {"Vzz_1e21_V_per_m2": 7.07, "asymmetry": 0.79, "Vzz_axis": "at 32° to its shortest bond (to Ge)", "isotope": "73Ge", "quadrupole_coupling_size_MHz": 33.5, "highest_NQR_line_MHz": 5.29}}}, "ground_state": {"method": "r²SCAN", "program": "dft", "energy_above_hull_meV_per_atom": 86, "magnetic_order": "none"}, "notes_on_the_results": {"notes": ["By Löwdin's projections, Ge1's p orbital along the axis of Vzz holds 0.87 electrons, and the two across it 1.13 each on average; Ge2's p orbital along the axis of Vzz holds 0.88 electrons, and the two across it 1.12 each on average. These counts move charge from anions to cations, so they compare only between sites with like neighbours, and to about 0.03 electron. In our tests such counts followed large changes of a gradient, but not always those of about 10%.", "At Y1, Y2 and Ag, a coarser mesh of k-points may change the gradient by up to a quarter, or by 0.04 × 10²¹ V/m² where it is small."]}, "run_times": {"this_property": ["r²SCAN single point with electric field gradients, 2 runs (12 atoms): 9 s (360 k-points) and 23 s (864 k-points) on 16 vCPUs (AMD EPYC).", "r²SCAN single point (12 atoms, 360 k-points): 14 s on 16 vCPUs (Intel Xeon).", "Together these used 12 vCPU-minutes."]}}